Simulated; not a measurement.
{"formula": "BaDy2CoO5", "space_group": "Pnma", "property": "Bader charges", "method": {"name": "r²SCAN+U (U = 2.3 eV on Co), with Bader's analysis of the density", "program": "our DFT code", "known_error": "In our tests on ten compounds of lanthanides with 4f in the core, our DFT code's charge on the lanthanide was 0.03 to 0.08 e higher than VASP's, and no other element's differed by more."}, "notes": ["A Bader charge is not an oxidation state: in a salt it's usually smaller, and in an alloy it also counts how the atoms share the space.", "Our own script averages the atoms' charges, and gives any maximum of the density on a bond between two like atoms of a non-metal or metalloid to those atoms.", "The remaining notes are on the crystal's structure and ground state.", "Dy is calculated as trivalent, with its 4f electrons held in the core, so their moment and levels are left out. Its PAW file is pslibrary's, regenerated with an added f projector that was set by agreement with VASP.", "In our tests on oxides, the gap in r²SCAN with a U missed measured ones by 0.5 eV on average, and was about as often too wide as too narrow.", "r²SCAN+U can choose the wrong magnetic order, or give one to a crystal that really has none."], "structure": {"cell": {"a": 12.277, "b": 5.713, "c": 7.062}, "sites": [["Ba", "4c", 0.099, 0.25, 0.0786], ["Dy", "4c", 0.2082, 0.25, 0.6208], ["Dy", "4c", 0.4256, 0.25, 0.9013], ["Co", "4c", 0.3469, 0.25, 0.307], ["O", "4c", 0.3981, 0.25, 0.5756], ["O", "8d", 0.0654, 0.5037, 0.6672], ["O", "8d", 0.2248, 0.0016, 0.3608]], "relaxed_in": "r²SCAN+U (U = 2.3 eV on Co)", "starting_structure": "a calculated one from the Materials Project"}, "values": {"mean_charges_e": {"Ba": 1.54, "Dy": 2.14, "Co": 1.26, "O": -1.41}, "mean_basin_volumes_Å3": {"Ba": 22.7, "Dy": 13.0, "Co": 9.7, "O": 13.1}}, "ground_state": {"method": "r²SCAN+U", "program": "our DFT code", "energy_above_hull_meV_per_atom": 0, "magnetic_order_without_4f_moments": "antiferromagnetic"}, "run_times": {"this_property": ["Our DFT code, r²SCAN+U single point with Bader charges (72 atoms, 48 k-points, spin-polarised): 4.1 min on 16 vCPUs (AMD EPYC)."]}}